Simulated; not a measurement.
{"material": "amorphous P₀.₆Mg₀.₄O₁.₉ on 4H-SiC", "family": "amorphous insulators on GaN and silicon carbide", "design": {"channel": "4H-SiC", "host": "P", "guest": "Mg", "share": 0.4, "nitrogen": 0}, "what": "one periodic stack of amorphous P₀.₆Mg₀.₄O₁.₉ and 4H-SiC(0001), with two interfaces", "formula": "Mg15C120H24O82P22Si120", "method": "Quenched from the melt with the learned potential PET-MAD, and partly relaxed in r²SCAN with the channel's inner planes held. The barriers use this stack's line-up, HSE06 edges for the channel, and dielectric-dependent PBE0 edges for the vibrating glass. The channel is two mirrored halves, whose backs are capped with hydrogen and face each other across a gap.", "check_against_measurements": {"summary": "Barriers for holes were compared with 18 photoemission values from three groups, mostly of simple oxides on GaN. A change of insulator within one group's values was 0.63 eV off, against 1.03 eV for predicting no change, but among the metal oxides alone it was hardly better than predicting no change. Barriers for electrons failed the same check (1.6 eV off, no better than no change), and oxynitrides, the interface's own dipole and the other properties are unchecked.", "properties": {"barrier for holes": {"bar": "missed, with an error in a change of 0.63 eV, where 0.5 was allowed and predicting no change gives 1.03", "least_change_taken_as_resolved": "0.65 eV"}}, "failed": {"barrier for electrons": "an error in a change of 1.63 eV, against a bar of 0.50 and 1.60 for predicting no change"}}, "known_limit": "Against 12 measured cases on GaN and SiC, ten of this method's conduction edges were within about 0.8 eV, as often high as low. MgO's was about 3 eV too low, and that of an oxide of Al and Ti 1.5 eV too high. So a change in the barrier for electrons between insulators was no better than predicting none.", "caveats": ["By our own rule, a cell is partly crystallised if its cations' strongest Bragg peak is over half a perfect crystal's. Glassy ones have 0.15 to 0.4 of it, and some lie between.", "The hybrid's gaps of these glasses can miss those of real films by about 2 eV either way. Silica's is 9.9 eV against a measured 8.9 (Afanas'ev and Stesmans, 2000), and MgO's barriers on GaN are 2.3 eV for holes and 0.1 for electrons, against a measured 1.2 and 2.8 (Supardan and colleagues, 2019)."], "quench_ps": 13.8, "partly_crystallised": false, "strongest_bragg_peak_of_the_cations": 0.245, "barriers_ev": {"electrons": 4.777, "holes": 1.262}, "r2scan_gap_at_one_k_point_ev": 0.784, "largest_force_left_ev_angstrom": 0.596, "structure_from_learned_potential": {"lattice_angstrom": [[9.228, 5.328, 0.0], [-9.228, 5.328, 0.0], [0.0, 0.0, 46.374]], "sites_fractional": [["Si", 0.0055, 0.5048, 0.5923], ["Si", 0.169, 0.8336, 0.5936], ["Si", 0.002, 0.0045, 0.5918], ["Si", 0.1683, 0.333, 0.5885], ["Si", 0.3302, 0.6632, 0.5897], ["Si", 0.3342, 0.1679, 0.592], ["Si", 0.4939, 0.5006, 0.5893], ["Si", 0.6684, 0.8398, 0.59], ["Si", 0.501, 0.0033, 0.5893], ["Si", 0.6686, 0.3462, 0.5916], ["Si", 0.836, 0.6686, 0.5907], ["Si", 0.8328, 0.1684, 0.5887], ["C", 0.169, 0.6701, 0.5774], ["C", 0.3339, 0.0004, 0.5782], ["C", 0.1689, 0.1679, 0.5768], ["C", 0.3314, 0.5008, 0.5751], ["C", 0.499, 0.8339, 0.5777], ["C", 0.5003, 0.337, 0.5776], ["C", 0.6663, 0.6696, 0.579], ["C", 0.8332, 0.002, 0.5765], ["C", 0.6665, 0.1739, 0.5779], ["C", 0.8365, 0.5033, 0.5774], ["C", 0.0022, 0.8354, 0.5788], ["C", 0.0004, 0.3341, 0.5779], ["Si", 0.1669, 0.6676, 0.5368], ["Si", 0.3328, 0.9995, 0.537], ["Si", 0.1672, 0.1666, 0.5365], ["Si", 0.3327, 0.4998, 0.5354], ["Si", 0.4993, 0.8332, 0.5363], ["Si", 0.4999, 0.3337, 0.5367], ["Si", 0.6669, 0.6674, 0.5368], ["Si", 0.8336, 0.0002, 0.5361], ["Si", 0.6663, 0.1686, 0.5365], ["Si", 0.8341, 0.5006, 0.5367], ["Si", 0.0008, 0.8335, 0.5374], ["Si", 0.0, 0.3335, 0.5366], ["C", 0.1667, 0.5, 0.5232], ["C", 0.3333, 0.8333, 0.5232], ["C", 0.1667, 1.0, 0.5232], ["C", 0.3333, 0.3333, 0.5232], ["C", 0.5, 0.6667, 0.5232], ["C", 0.5, 0.1667, 0.5232], ["C", 0.6667, 0.5, 0.5232], ["C", 0.8333, 0.8333, 0.5232], ["C", 0.6667, 1.0, 0.5232], ["C", 0.8333, 0.3333, 0.5232], ["C", 0.0, 0.6667, 0.5232], ["C", 0.0, 0.1667, 0.5232], ["Si", 0.1667, 0.5, 0.4824], ["Si", 0.3333, 0.8333, 0.4824], ["Si", 0.1667, 1.0, 0.4824], ["Si", 0.3333, 0.3333, 0.4824], ["Si", 0.5, 0.6667, 0.4824], ["Si", 0.5, 0.1667, 0.4824], ["Si", 0.6667, 0.5, 0.4824], ["Si", 0.8333, 0.8333, 0.4824], ["Si", 0.6667, 1.0, 0.4824], ["Si", 0.8333, 0.3333, 0.4824], ["Si", 0.0, 0.6667, 0.4824], ["Si", 0.0, 0.1667, 0.4824], ["C", 0.1667, 0.6667, 0.4688], ["C", 0.3333, 0.0, 0.4688], ["C", 0.1667, 0.1667, 0.4688], ["C", 0.3333, 0.5, 0.4688], ["C", 0.5, 0.8333, 0.4688], ["C", 0.5, 0.3333, 0.4688], ["C", 0.6667, 0.6667, 0.4688], ["C", 0.8333, 0.0, 0.4688], ["C", 0.6667, 0.1667, 0.4688], ["C", 0.8333, 0.5, 0.4688], ["C", 0.0, 0.8333, 0.4688], ["C", 0.0, 0.3333, 0.4688], ["Si", 0.1667, 0.6667, 0.428], ["Si", 0.3333, 0.0, 0.428], ["Si", 0.1667, 0.1667, 0.428], ["Si", 0.3333, 0.5, 0.428], ["Si", 0.5, 0.8333, 0.428], ["Si", 0.5, 0.3333, 0.428], ["Si", 0.6667, 0.6667, 0.428], ["Si", 0.8333, 0.0, 0.428], ["Si", 0.6667, 0.1667, 0.428], ["Si", 0.8333, 0.5, 0.428], ["Si", 0.0, 0.8333, 0.428], ["Si", 0.0, 0.3333, 0.428], ["C", 1.0, 0.5, 0.4146], ["C", 0.1667, 0.8333, 0.4146], ["C", 0.0, 0.0, 0.4146], ["C", 0.1667, 0.3333, 0.4146], ["C", 0.3333, 0.6667, 0.4146], ["C", 0.3333, 0.1667, 0.4146], ["C", 0.5, 0.5, 0.4146], ["C", 0.6667, 0.8333, 0.4146], ["C", 0.5, 1.0, 0.4146], ["C", 0.6667, 0.3333, 0.4146], ["C", 0.8333, 0.6667, 0.4146], ["C", 0.8333, 0.1667, 0.4146], ["Si", 1.0, 0.5, 0.3738], ["Si", 0.1667, 0.8333, 0.3738], ["Si", 0.0, 0.0, 0.3738], ["Si", 0.1667, 0.3333, 0.3738], ["Si", 0.3333, 0.6667, 0.3738], ["Si", 0.3333, 0.1667, 0.3738], ["Si", 0.5, 0.5, 0.3738], ["Si", 0.6667, 0.8333, 0.3738], ["Si", 0.5, 1.0, 0.3738], ["Si", 0.6667, 0.3333, 0.3738], ["Si", 0.8333, 0.6667, 0.3738], ["Si", 0.8333, 0.1667, 0.3738], ["C", 0.1667, 0.6667, 0.3602], ["C", 0.3333, 0.0, 0.3602], ["C", 0.1667, 0.1667, 0.3602], ["C", 0.3333, 0.5, 0.3602], ["C", 0.5, 0.8333, 0.3602], ["C", 0.5, 0.3333, 0.3602], ["C", 0.6667, 0.6667, 0.3602], ["C", 0.8333, 0.0, 0.3602], ["C", 0.6667, 0.1667, 0.3602], ["C", 0.8333, 0.5, 0.3602], ["C", 0.0, 0.8333, 0.3602], ["C", 0.0, 0.3333, 0.3602], ["H", 0.1667, 0.6667, 0.3371], ["H", 0.3333, 0.0, 0.3371], ["H", 0.1667, 0.1667, 0.3371], ["H", 0.3333, 0.5, 0.3371], ["H", 0.5, 0.8333, 0.3371], ["H", 0.5, 0.3333, 0.3371], ["H", 0.6667, 0.6667, 0.3371], ["H", 0.8333, 0.0, 0.3371], ["H", 0.6667, 0.1667, 0.3371], ["H", 0.8333, 0.5, 0.3371], ["H", 0.0, 0.8333, 0.3371], ["H", 0.0, 0.3333, 0.3371], ["Si", 0.0, 0.5035, 0.0017], ["Si", 0.1677, 0.834, 0.002], ["Si", 0.0009, 0.008, 0.0009], ["Si", 0.1656, 0.3328, 0.0013], ["Si", 0.3261, 0.6648, 0.0016], ["Si", 0.3308, 0.1712, 0.0003], ["Si", 0.4973, 0.5057, 0.9953], ["Si", 0.6666, 0.8445, 0.9988], ["Si", 0.501, 0.9998, 0.9998], ["Si", 0.6623, 0.3296, 0.9969], ["Si", 0.8303, 0.6674, 0.0065], ["Si", 0.8362, 0.1742, 0.9991], ["C", 0.1642, 0.6689, 0.0158], ["C", 0.3336, 0.0033, 0.0125], ["C", 0.166, 0.1683, 0.0154], ["C", 0.3321, 0.5012, 0.0129], ["C", 0.4962, 0.8312, 0.0135], ["C", 0.4993, 0.3384, 0.0114], ["C", 0.6652, 0.6723, 0.0114], ["C", 0.8341, 0.0041, 0.0134], ["C", 0.6652, 0.1668, 0.0134], ["C", 0.8306, 0.4999, 0.0129], ["C", 0.9997, 0.8366, 0.0125], ["C", 0.0027, 0.3394, 0.0141], ["Si", 0.1666, 0.6667, 0.0556], ["Si", 0.3344, 0.0012, 0.0542], ["Si", 0.1667, 0.1674, 0.0552], ["Si", 0.3333, 0.4998, 0.054], ["Si", 0.4998, 0.8333, 0.0543], ["Si", 0.4997, 0.3343, 0.0531], ["Si", 0.6655, 0.6674, 0.0541], ["Si", 0.8332, 0.0011, 0.0542], ["Si", 0.666, 0.1665, 0.0538], ["Si", 0.8323, 0.4989, 0.0547], ["Si", 0.0002, 0.8343, 0.055], ["Si", 0.0007, 0.3344, 0.0546], ["C", 0.1667, 0.5, 0.0678], ["C", 0.3333, 0.8333, 0.0678], ["C", 0.1667, 1.0, 0.0678], ["C", 0.3333, 0.3333, 0.0678], ["C", 0.5, 0.6667, 0.0678], ["C", 0.5, 0.1667, 0.0678], ["C", 0.6667, 0.5, 0.0678], ["C", 0.8333, 0.8333, 0.0678], ["C", 0.6667, 1.0, 0.0678], ["C", 0.8333, 0.3333, 0.0678], ["C", 0.0, 0.6667, 0.0678], ["C", 0.0, 0.1667, 0.0678], ["Si", 0.1667, 0.5, 0.1086], ["Si", 0.3333, 0.8333, 0.1086], ["Si", 0.1667, 1.0, 0.1086], ["Si", 0.3333, 0.3333, 0.1086], ["Si", 0.5, 0.6667, 0.1086], ["Si", 0.5, 0.1667, 0.1086], ["Si", 0.6667, 0.5, 0.1086], ["Si", 0.8333, 0.8333, 0.1086], ["Si", 0.6667, 1.0, 0.1086], ["Si", 0.8333, 0.3333, 0.1086], ["Si", 0.0, 0.6667, 0.1086], ["Si", 0.0, 0.1667, 0.1086], ["C", 0.1667, 0.6667, 0.1222], ["C", 0.3333, 0.0, 0.1222], ["C", 0.1667, 0.1667, 0.1222], ["C", 0.3333, 0.5, 0.1222], ["C", 0.5, 0.8333, 0.1222], ["C", 0.5, 0.3333, 0.1222], ["C", 0.6667, 0.6667, 0.1222], ["C", 0.8333, 0.0, 0.1222], ["C", 0.6667, 0.1667, 0.1222], ["C", 0.8333, 0.5, 0.1222], ["C", 0.0, 0.8333, 0.1222], ["C", 0.0, 0.3333, 0.1222], ["Si", 0.1667, 0.6667, 0.1629], ["Si", 0.3333, 0.0, 0.1629], ["Si", 0.1667, 0.1667, 0.1629], ["Si", 0.3333, 0.5, 0.1629], ["Si", 0.5, 0.8333, 0.1629], ["Si", 0.5, 0.3333, 0.1629], ["Si", 0.6667, 0.6667, 0.1629], ["Si", 0.8333, 0.0, 0.1629], ["Si", 0.6667, 0.1667, 0.1629], ["Si", 0.8333, 0.5, 0.1629], ["Si", 0.0, 0.8333, 0.1629], ["Si", 0.0, 0.3333, 0.1629], ["C", 1.0, 0.5, 0.1763], ["C", 0.1667, 0.8333, 0.1763], ["C", 0.0, 0.0, 0.1763], ["C", 0.1667, 0.3333, 0.1763], ["C", 0.3333, 0.6667, 0.1763], ["C", 0.3333, 0.1667, 0.1763], ["C", 0.5, 0.5, 0.1763], ["C", 0.6667, 0.8333, 0.1763], ["C", 0.5, 1.0, 0.1763], ["C", 0.6667, 0.3333, 0.1763], ["C", 0.8333, 0.6667, 0.1763], ["C", 0.8333, 0.1667, 0.1763], ["Si", 1.0, 0.5, 0.2172], ["Si", 0.1667, 0.8333, 0.2172], ["Si", 0.0, 0.0, 0.2172], ["Si", 0.1667, 0.3333, 0.2172], ["Si", 0.3333, 0.6667, 0.2172], ["Si", 0.3333, 0.1667, 0.2172], ["Si", 0.5, 0.5, 0.2172], ["Si", 0.6667, 0.8333, 0.2172], ["Si", 0.5, 1.0, 0.2172], ["Si", 0.6667, 0.3333, 0.2172], ["Si", 0.8333, 0.6667, 0.2172], ["Si", 0.8333, 0.1667, 0.2172], ["C", 0.1667, 0.6667, 0.2308], ["C", 0.3333, 0.0, 0.2308], ["C", 0.1667, 0.1667, 0.2308], ["C", 0.3333, 0.5, 0.2308], ["C", 0.5, 0.8333, 0.2308], ["C", 0.5, 0.3333, 0.2308], ["C", 0.6667, 0.6667, 0.2308], ["C", 0.8333, 0.0, 0.2308], ["C", 0.6667, 0.1667, 0.2308], ["C", 0.8333, 0.5, 0.2308], ["C", 0.0, 0.8333, 0.2308], ["C", 0.0, 0.3333, 0.2308], ["H", 0.1667, 0.6667, 0.2539], ["H", 0.3333, 0.0, 0.2539], ["H", 0.1667, 0.1667, 0.2539], ["H", 0.3333, 0.5, 0.2539], ["H", 0.5, 0.8333, 0.2539], ["H", 0.5, 0.3333, 0.2539], ["H", 0.6667, 0.6667, 0.2539], ["H", 0.8333, 0.0, 0.2539], ["H", 0.6667, 0.1667, 0.2539], ["H", 0.8333, 0.5, 0.2539], ["H", 0.0, 0.8333, 0.2539], ["H", 0.0, 0.3333, 0.2539], ["Mg", 0.1106, 0.1577, 0.6539], ["O", 0.8649, 0.4004, 0.8533], ["P", 0.4186, 0.3731, 0.7846], ["O", 0.54, 0.5236, 0.7889], ["O", 0.8403, 0.6311, 0.8129], ["O", 0.7828, 0.8241, 0.7567], ["Mg", 0.317, 0.0103, 0.6522], ["Mg", 0.4994, 0.6208, 0.9228], ["P", 0.2829, 0.1416, 0.7054], ["O", 0.5025, 0.5695, 0.849], ["O", 0.3225, 0.3112, 0.8642], ["O", 0.6683, 0.0497, 0.924], ["O", 0.5282, 0.0065, 0.6267], ["O", 0.6779, 0.029, 0.6698], ["O", 0.2261, 0.2299, 0.7188], ["O", 0.0286, 0.0308, 0.9654], ["P", 0.2466, 0.8606, 0.71], ["O", 0.0994, 0.7469, 0.6978], ["O", 0.9534, 0.1453, 0.677], ["O", 0.666, 0.8761, 0.9643], ["O", 0.7707, 0.0225, 0.7181], ["O", 0.671, 0.3814, 0.6277], ["O", 0.192, 0.3516, 0.6248], ["O", 0.6951, 0.7351, 0.9076], ["O", 0.1579, 0.6841, 0.9218], ["O", 0.58, 0.3675, 0.8491], ["O", 0.6616, 0.8809, 0.8695], ["O", 0.4658, 0.2828, 0.7657], ["P", 0.4214, 0.2671, 0.8454], ["O", 0.639, 0.5399, 0.6654], ["O", 0.9989, 0.0195, 0.6254], ["P", 0.6712, 0.0121, 0.6374], ["O", 0.1626, 0.8082, 0.9663], ["P", 0.8369, 0.1677, 0.8054], ["O", 0.9617, 0.6677, 0.886], ["P", 0.1555, 0.6691, 0.9535], ["P", 0.5763, 0.923, 0.9423], ["O", 0.6281, 0.8256, 0.8159], ["Mg", 0.5473, 0.1406, 0.7765], ["O", 0.2406, 0.4739, 0.8418], ["P", 0.3573, 0.7992, 0.7669], ["O", 0.673, 0.329, 0.9632], ["O", 0.2591, 0.6633, 0.7835], ["Mg", 0.0617, 0.6594, 0.6563], ["O", 0.0164, 0.535, 0.9655], ["Mg", 0.1117, 0.2541, 0.7484], ["O", 0.8389, 0.7319, 0.6977], ["O", 0.9926, 0.2852, 0.8051], ["O", 0.1672, 0.3061, 0.9658], ["Mg", 0.9307, 0.6821, 0.729], ["O", 0.2826, 0.6542, 0.9661], ["O", 0.03, 0.055, 0.7582], ["Mg", 0.3059, 0.9121, 0.8375], ["Mg", 0.1873, 0.4706, 0.8026], ["Mg", 0.5849, 0.3482, 0.7295], ["O", 0.1093, 0.8141, 0.8184], ["P", 0.6761, 0.6405, 0.6955], ["O", 0.311, 0.4761, 0.6703], ["P", 0.7692, 0.8212, 0.881], ["O", 0.8041, 0.1475, 0.6248], ["O", 0.5104, 0.9535, 0.8399], ["O", 0.8502, 0.4708, 0.7278], ["O", 0.3694, 0.2807, 0.8134], ["O", 0.6769, 0.2266, 0.7419], ["Mg", 0.8002, 0.5453, 0.8546], ["P", 0.3562, 0.4856, 0.8621], ["P", 0.6343, 0.9261, 0.839], ["O", 0.788, 0.0792, 0.8347], ["O", 0.4931, 0.8094, 0.7554], ["P", 0.7517, 0.5192, 0.6479], ["O", 0.2376, 0.9931, 0.724], ["O", 0.3574, 0.1081, 0.8495], ["O", 0.2673, 0.7844, 0.7364], ["O", 0.0981, 0.5349, 0.8792], ["O", 0.6145, 0.5326, 0.7199], ["P", 0.8331, 0.3221, 0.7307], ["O", 0.8722, 0.3733, 0.9072], ["O", 0.8198, 0.0429, 0.7834], ["O", 0.8189, 0.2606, 0.6974], ["O", 0.2067, 0.0771, 0.6764], ["O", 0.2987, 0.1652, 0.9648], ["O", 0.9954, 0.7407, 0.7683], ["O", 0.9331, 0.8928, 0.8014], ["O", 0.6666, 0.8728, 0.6265], ["P", 0.1634, 0.1694, 0.9518], ["O", 0.4637, 0.4995, 0.6247], ["P", 0.1067, 0.6804, 0.8867], ["O", 0.2779, 0.3714, 0.7752], ["Mg", 0.0664, 0.1495, 0.8832], ["O", 0.1632, 0.172, 0.9204], ["O", 0.7242, 0.2055, 0.7975], ["P", 0.3271, 0.4943, 0.6392], ["O", 0.4948, 0.9765, 0.9648], ["O", 0.2357, 0.8066, 0.8743], ["O", 0.8584, 0.1953, 0.9659], ["O", 0.0202, 0.5152, 0.626], ["O", 0.9904, 0.2702, 0.8754], ["Mg", 0.7641, 0.2506, 0.9374], ["P", 0.8193, 0.1148, 0.6923], ["O", 0.9141, 0.9552, 0.8861], ["P", 0.9761, 0.7606, 0.8001], ["O", 0.8596, 0.517, 0.6674], ["Mg", 0.6394, 0.8251, 0.7311], ["O", 0.1804, 0.8328, 0.6287], ["O", 0.6018, 0.7284, 0.6928], ["O", 0.445, 0.2155, 0.7016], ["O", 0.3376, 0.1633, 0.6261], ["O", 0.9579, 0.3129, 0.7435], ["O", 0.3579, 0.9154, 0.6862], ["O", 0.7756, 0.7273, 0.8569], ["O", 0.3484, 0.5171, 0.8936], ["O", 0.4949, 0.5313, 0.9619], ["Mg", 0.6547, 0.6599, 0.8198], ["O", 0.8264, 0.6537, 0.6266], ["P", 0.8939, 0.9517, 0.7735], ["P", 0.9431, 0.3804, 0.8784], ["O", 0.3284, 0.6318, 0.6256], ["O", 0.3857, 0.9406, 0.7811], ["O", 0.4691, 0.7881, 0.9277]]}, "structure_after_r2scan": {"lattice_angstrom": [[9.228, 5.328, 0.0], [-9.228, 5.328, 0.0], [0.0, 0.0, 46.374]], "sites_fractional": [["Si", 0.006, 0.5019, 0.5923], ["Si", 0.1688, 0.8295, 0.5941], ["Si", 0.0006, 0.9997, 0.5917], ["Si", 0.1686, 0.3312, 0.589], ["Si", 0.33, 0.6607, 0.5898], ["Si", 0.3311, 0.1633, 0.5932], ["Si", 0.4943, 0.4986, 0.5897], ["Si", 0.6686, 0.8366, 0.5898], ["Si", 0.5016, 0.0005, 0.59], ["Si", 0.669, 0.3413, 0.5914], ["Si", 0.8347, 0.6641, 0.5912], ["Si", 0.8336, 0.1657, 0.5888], ["C", 0.169, 0.6675, 0.5772], ["C", 0.3343, 0.9983, 0.5788], ["C", 0.1681, 0.1653, 0.5771], ["C", 0.3318, 0.4986, 0.5752], ["C", 0.4989, 0.8317, 0.5777], ["C", 0.499, 0.3331, 0.5784], ["C", 0.6665, 0.667, 0.5788], ["C", 0.8332, 0.9995, 0.5763], ["C", 0.6666, 0.1705, 0.5779], ["C", 0.8362, 0.5002, 0.5774], ["C", 0.0014, 0.8311, 0.5789], ["C", 0.0005, 0.3317, 0.5779], ["Si", 0.1669, 0.6672, 0.537], ["Si", 0.3331, 0.9992, 0.5374], ["Si", 0.1672, 0.1663, 0.5368], ["Si", 0.3327, 0.4994, 0.5356], ["Si", 0.499, 0.8328, 0.5366], ["Si", 0.4993, 0.3328, 0.5372], ["Si", 0.6669, 0.667, 0.537], ["Si", 0.8337, 0.9998, 0.5362], ["Si", 0.6662, 0.168, 0.5367], ["Si", 0.8343, 0.5002, 0.5369], ["Si", 0.0007, 0.8325, 0.5377], ["Si", 0.0, 0.333, 0.5368], ["C", 0.1667, 0.5, 0.5232], ["C", 0.3333, 0.8333, 0.5232], ["C", 0.1667, 1.0, 0.5232], ["C", 0.3333, 0.3333, 0.5232], ["C", 0.5, 0.6667, 0.5232], ["C", 0.5, 0.1667, 0.5232], ["C", 0.6667, 0.5, 0.5232], ["C", 0.8333, 0.8333, 0.5232], ["C", 0.6667, 1.0, 0.5232], ["C", 0.8333, 0.3333, 0.5232], ["C", 0.0, 0.6667, 0.5232], ["C", 0.0, 0.1667, 0.5232], ["Si", 0.1667, 0.5, 0.4824], ["Si", 0.3333, 0.8333, 0.4824], ["Si", 0.1667, 1.0, 0.4824], ["Si", 0.3333, 0.3333, 0.4824], ["Si", 0.5, 0.6667, 0.4824], ["Si", 0.5, 0.1667, 0.4824], ["Si", 0.6667, 0.5, 0.4824], ["Si", 0.8333, 0.8333, 0.4824], ["Si", 0.6667, 1.0, 0.4824], ["Si", 0.8333, 0.3333, 0.4824], ["Si", 0.0, 0.6667, 0.4824], ["Si", 0.0, 0.1667, 0.4824], ["C", 0.1667, 0.6667, 0.4688], ["C", 0.3333, 0.0, 0.4688], ["C", 0.1667, 0.1667, 0.4688], ["C", 0.3333, 0.5, 0.4688], ["C", 0.5, 0.8333, 0.4688], ["C", 0.5, 0.3333, 0.4688], ["C", 0.6667, 0.6667, 0.4688], ["C", 0.8333, 0.0, 0.4688], ["C", 0.6667, 0.1667, 0.4688], ["C", 0.8333, 0.5, 0.4688], ["C", 0.0, 0.8333, 0.4688], ["C", 0.0, 0.3333, 0.4688], ["Si", 0.1667, 0.6667, 0.428], ["Si", 0.3333, 0.0, 0.428], ["Si", 0.1667, 0.1667, 0.428], ["Si", 0.3333, 0.5, 0.428], ["Si", 0.5, 0.8333, 0.428], ["Si", 0.5, 0.3333, 0.428], ["Si", 0.6667, 0.6667, 0.428], ["Si", 0.8333, 0.0, 0.428], ["Si", 0.6667, 0.1667, 0.428], ["Si", 0.8333, 0.5, 0.428], ["Si", 0.0, 0.8333, 0.428], ["Si", 0.0, 0.3333, 0.428], ["C", 1.0, 0.5, 0.4146], ["C", 0.1667, 0.8333, 0.4146], ["C", 0.0, 0.0, 0.4146], ["C", 0.1667, 0.3333, 0.4146], ["C", 0.3333, 0.6667, 0.4146], ["C", 0.3333, 0.1667, 0.4146], ["C", 0.5, 0.5, 0.4146], ["C", 0.6667, 0.8333, 0.4146], ["C", 0.5, 1.0, 0.4146], ["C", 0.6667, 0.3333, 0.4146], ["C", 0.8333, 0.6667, 0.4146], ["C", 0.8333, 0.1667, 0.4146], ["Si", 1.0, 0.5, 0.3738], ["Si", 0.1667, 0.8333, 0.3738], ["Si", 0.0, 0.0, 0.3738], ["Si", 0.1667, 0.3333, 0.3738], ["Si", 0.3333, 0.6667, 0.3738], ["Si", 0.3333, 0.1667, 0.3738], ["Si", 0.5, 0.5, 0.3738], ["Si", 0.6667, 0.8333, 0.3738], ["Si", 0.5, 1.0, 0.3738], ["Si", 0.6667, 0.3333, 0.3738], ["Si", 0.8333, 0.6667, 0.3738], ["Si", 0.8333, 0.1667, 0.3738], ["C", 0.1667, 0.6667, 0.3602], ["C", 0.3333, 0.0, 0.3602], ["C", 0.1667, 0.1667, 0.3602], ["C", 0.3333, 0.5, 0.3602], ["C", 0.5, 0.8333, 0.3602], ["C", 0.5, 0.3333, 0.3602], ["C", 0.6667, 0.6667, 0.3602], ["C", 0.8333, 0.0, 0.3602], ["C", 0.6667, 0.1667, 0.3602], ["C", 0.8333, 0.5, 0.3602], ["C", 0.0, 0.8333, 0.3602], ["C", 0.0, 0.3333, 0.3602], ["H", 0.1667, 0.6667, 0.3371], ["H", 0.3333, 0.0, 0.3371], ["H", 0.1667, 0.1667, 0.3371], ["H", 0.3333, 0.5, 0.3371], ["H", 0.5, 0.8333, 0.3371], ["H", 0.5, 0.3333, 0.3371], ["H", 0.6667, 0.6667, 0.3371], ["H", 0.8333, 0.0, 0.3371], ["H", 0.6667, 0.1667, 0.3371], ["H", 0.8333, 0.5, 0.3371], ["H", 0.0, 0.8333, 0.3371], ["H", 0.0, 0.3333, 0.3371], ["Si", 0.0014, 0.5028, 0.0005], ["Si", 0.1682, 0.8329, 0.0016], ["Si", 0.0011, 0.007, 0.0006], ["Si", 0.1661, 0.3312, 0.0006], ["Si", 0.3278, 0.6641, 0.0016], ["Si", 0.3309, 0.1697, 0.9998], ["Si", 0.4991, 0.5039, 0.9959], ["Si", 0.6675, 0.8427, 0.9992], ["Si", 0.5008, 0.9967, 0.9992], ["Si", 0.661, 0.3269, 0.9967], ["Si", 0.8307, 0.6662, 0.006], ["Si", 0.8357, 0.1734, 0.9985], ["C", 0.1645, 0.6676, 0.0156], ["C", 0.3342, 0.0023, 0.0122], ["C", 0.1665, 0.1672, 0.0152], ["C", 0.3323, 0.4996, 0.0128], ["C", 0.4971, 0.8301, 0.0138], ["C", 0.4991, 0.3361, 0.0116], ["C", 0.6664, 0.6714, 0.012], ["C", 0.8349, 0.0038, 0.0133], ["C", 0.6644, 0.1645, 0.0132], ["C", 0.8312, 0.4985, 0.0124], ["C", 0.0001, 0.8357, 0.0124], ["C", 0.0032, 0.3385, 0.0135], ["Si", 0.1665, 0.6663, 0.0552], ["Si", 0.3347, 0.0011, 0.0538], ["Si", 0.1667, 0.1674, 0.0549], ["Si", 0.333, 0.4992, 0.0537], ["Si", 0.4999, 0.833, 0.0542], ["Si", 0.4994, 0.3335, 0.0529], ["Si", 0.6658, 0.6672, 0.0541], ["Si", 0.8335, 0.0013, 0.0539], ["Si", 0.6656, 0.1657, 0.0535], ["Si", 0.8324, 0.4986, 0.0544], ["Si", 0.0, 0.834, 0.0548], ["Si", 0.001, 0.3345, 0.0541], ["C", 0.1667, 0.5, 0.0678], ["C", 0.3333, 0.8333, 0.0678], ["C", 0.1667, 1.0, 0.0678], ["C", 0.3333, 0.3333, 0.0678], ["C", 0.5, 0.6667, 0.0678], ["C", 0.5, 0.1667, 0.0678], ["C", 0.6667, 0.5, 0.0678], ["C", 0.8333, 0.8333, 0.0678], ["C", 0.6667, 1.0, 0.0678], ["C", 0.8333, 0.3333, 0.0678], ["C", 0.0, 0.6667, 0.0678], ["C", 0.0, 0.1667, 0.0678], ["Si", 0.1667, 0.5, 0.1086], ["Si", 0.3333, 0.8333, 0.1086], ["Si", 0.1667, 1.0, 0.1086], ["Si", 0.3333, 0.3333, 0.1086], ["Si", 0.5, 0.6667, 0.1086], ["Si", 0.5, 0.1667, 0.1086], ["Si", 0.6667, 0.5, 0.1086], ["Si", 0.8333, 0.8333, 0.1086], ["Si", 0.6667, 1.0, 0.1086], ["Si", 0.8333, 0.3333, 0.1086], ["Si", 0.0, 0.6667, 0.1086], ["Si", 0.0, 0.1667, 0.1086], ["C", 0.1667, 0.6667, 0.1222], ["C", 0.3333, 0.0, 0.1222], ["C", 0.1667, 0.1667, 0.1222], ["C", 0.3333, 0.5, 0.1222], ["C", 0.5, 0.8333, 0.1222], ["C", 0.5, 0.3333, 0.1222], ["C", 0.6667, 0.6667, 0.1222], ["C", 0.8333, 0.0, 0.1222], ["C", 0.6667, 0.1667, 0.1222], ["C", 0.8333, 0.5, 0.1222], ["C", 0.0, 0.8333, 0.1222], ["C", 0.0, 0.3333, 0.1222], ["Si", 0.1667, 0.6667, 0.1629], ["Si", 0.3333, 0.0, 0.1629], ["Si", 0.1667, 0.1667, 0.1629], ["Si", 0.3333, 0.5, 0.1629], ["Si", 0.5, 0.8333, 0.1629], ["Si", 0.5, 0.3333, 0.1629], ["Si", 0.6667, 0.6667, 0.1629], ["Si", 0.8333, 0.0, 0.1629], ["Si", 0.6667, 0.1667, 0.1629], ["Si", 0.8333, 0.5, 0.1629], ["Si", 0.0, 0.8333, 0.1629], ["Si", 0.0, 0.3333, 0.1629], ["C", 1.0, 0.5, 0.1763], ["C", 0.1667, 0.8333, 0.1763], ["C", 0.0, 0.0, 0.1763], ["C", 0.1667, 0.3333, 0.1763], ["C", 0.3333, 0.6667, 0.1763], ["C", 0.3333, 0.1667, 0.1763], ["C", 0.5, 0.5, 0.1763], ["C", 0.6667, 0.8333, 0.1763], ["C", 0.5, 1.0, 0.1763], ["C", 0.6667, 0.3333, 0.1763], ["C", 0.8333, 0.6667, 0.1763], ["C", 0.8333, 0.1667, 0.1763], ["Si", 1.0, 0.5, 0.2172], ["Si", 0.1667, 0.8333, 0.2172], ["Si", 0.0, 0.0, 0.2172], ["Si", 0.1667, 0.3333, 0.2172], ["Si", 0.3333, 0.6667, 0.2172], ["Si", 0.3333, 0.1667, 0.2172], ["Si", 0.5, 0.5, 0.2172], ["Si", 0.6667, 0.8333, 0.2172], ["Si", 0.5, 1.0, 0.2172], ["Si", 0.6667, 0.3333, 0.2172], ["Si", 0.8333, 0.6667, 0.2172], ["Si", 0.8333, 0.1667, 0.2172], ["C", 0.1667, 0.6667, 0.2308], ["C", 0.3333, 0.0, 0.2308], ["C", 0.1667, 0.1667, 0.2308], ["C", 0.3333, 0.5, 0.2308], ["C", 0.5, 0.8333, 0.2308], ["C", 0.5, 0.3333, 0.2308], ["C", 0.6667, 0.6667, 0.2308], ["C", 0.8333, 0.0, 0.2308], ["C", 0.6667, 0.1667, 0.2308], ["C", 0.8333, 0.5, 0.2308], ["C", 0.0, 0.8333, 0.2308], ["C", 0.0, 0.3333, 0.2308], ["H", 0.1667, 0.6667, 0.2539], ["H", 0.3333, 0.0, 0.2539], ["H", 0.1667, 0.1667, 0.2539], ["H", 0.3333, 0.5, 0.2539], ["H", 0.5, 0.8333, 0.2539], ["H", 0.5, 0.3333, 0.2539], ["H", 0.6667, 0.6667, 0.2539], ["H", 0.8333, 0.0, 0.2539], ["H", 0.6667, 0.1667, 0.2539], ["H", 0.8333, 0.5, 0.2539], ["H", 0.0, 0.8333, 0.2539], ["H", 0.0, 0.3333, 0.2539], ["Mg", 0.1311, 0.1361, 0.6526], ["O", 0.9079, 0.3814, 0.8529], ["P", 0.4435, 0.3324, 0.7848], ["O", 0.5747, 0.4781, 0.7879], ["O", 0.8687, 0.6166, 0.8165], ["O", 0.814, 0.7984, 0.7568], ["Mg", 0.3273, 0.9944, 0.6539], ["Mg", 0.526, 0.6144, 0.9232], ["P", 0.2875, 0.103, 0.7065], ["O", 0.4513, 0.5157, 0.8385], ["O", 0.3874, 0.2829, 0.8672], ["O", 0.6622, 0.0411, 0.9238], ["O", 0.5312, 0.0035, 0.6278], ["O", 0.6904, 0.0181, 0.6702], ["O", 0.2462, 0.2023, 0.7206], ["O", 0.0283, 0.029, 0.9651], ["P", 0.2494, 0.8207, 0.7123], ["O", 0.0971, 0.7046, 0.7027], ["O", 0.972, 0.1396, 0.6736], ["O", 0.6705, 0.8759, 0.9647], ["O", 0.8026, 0.9998, 0.7156], ["O", 0.6732, 0.3685, 0.6274], ["O", 0.1963, 0.3501, 0.625], ["O", 0.7314, 0.7386, 0.913], ["O", 0.1796, 0.7011, 0.9213], ["O", 0.6268, 0.3679, 0.8433], ["O", 0.6828, 0.8492, 0.8706], ["O", 0.477, 0.2323, 0.7659], ["P", 0.4733, 0.2447, 0.844], ["O", 0.636, 0.5151, 0.6658], ["O", 0.996, 0.0069, 0.6253], ["P", 0.6753, 0.0067, 0.6378], ["O", 0.1647, 0.8084, 0.966], ["P", 0.866, 0.1368, 0.8058], ["O", 0.0081, 0.6613, 0.8799], ["P", 0.1636, 0.673, 0.9527], ["P", 0.5767, 0.9129, 0.9421], ["O", 0.6752, 0.7861, 0.8179], ["Mg", 0.57, 0.1016, 0.7788], ["O", 0.2041, 0.3514, 0.8535], ["P", 0.3794, 0.7673, 0.769], ["O", 0.6668, 0.3214, 0.9631], ["O", 0.291, 0.628, 0.7856], ["Mg", 0.0711, 0.6453, 0.6584], ["O", 0.0224, 0.5372, 0.9642], ["Mg", 0.1352, 0.2349, 0.7508], ["O", 0.8244, 0.6776, 0.7031], ["O", 0.0234, 0.2506, 0.8053], ["O", 0.1672, 0.3034, 0.9651], ["Mg", 0.9305, 0.6438, 0.7335], ["O", 0.2876, 0.6557, 0.9662], ["O", 0.0563, 0.0345, 0.7591], ["Mg", 0.3427, 0.8806, 0.8348], ["Mg", 0.2303, 0.4308, 0.8102], ["Mg", 0.5906, 0.2981, 0.7289], ["O", 0.1397, 0.7954, 0.82], ["P", 0.6626, 0.5935, 0.6988], ["O", 0.3146, 0.4814, 0.6705], ["P", 0.7884, 0.79, 0.8829], ["O", 0.8047, 0.1425, 0.6247], ["O", 0.5431, 0.9126, 0.8363], ["O", 0.8409, 0.4287, 0.7316], ["O", 0.395, 0.2447, 0.8145], ["O", 0.6865, 0.1761, 0.7425], ["Mg", 0.8348, 0.5222, 0.8556], ["P", 0.3623, 0.4232, 0.8638], ["P", 0.6683, 0.889, 0.8385], ["O", 0.8214, 0.0461, 0.8352], ["O", 0.5212, 0.794, 0.757], ["P", 0.7531, 0.5057, 0.648], ["O", 0.2441, 0.957, 0.7255], ["O", 0.4351, 0.0913, 0.8479], ["O", 0.2889, 0.7563, 0.7383], ["O", 0.1028, 0.4905, 0.8905], ["O", 0.585, 0.467, 0.7187], ["P", 0.8422, 0.2872, 0.733], ["O", 0.838, 0.3756, 0.9045], ["O", 0.8401, 0.011, 0.7834], ["O", 0.8374, 0.2416, 0.6987], ["O", 0.201, 0.0388, 0.6783], ["O", 0.2982, 0.1633, 0.9642], ["O", 0.0185, 0.7081, 0.771], ["O", 0.9667, 0.8738, 0.802], ["O", 0.6671, 0.8673, 0.626], ["P", 0.1625, 0.1661, 0.9509], ["O", 0.466, 0.4997, 0.625], ["P", 0.1386, 0.6506, 0.8856], ["O", 0.3053, 0.3396, 0.7777], ["Mg", 0.0518, 0.1314, 0.8812], ["O", 0.1598, 0.1649, 0.9195], ["O", 0.7537, 0.1767, 0.799], ["P", 0.3287, 0.4939, 0.6395], ["O", 0.4903, 0.9634, 0.9644], ["O", 0.2754, 0.7421, 0.87], ["O", 0.8549, 0.1968, 0.9653], ["O", 0.0252, 0.5104, 0.6258], ["O", 0.9441, 0.2223, 0.8908], ["Mg", 0.7549, 0.2439, 0.936], ["P", 0.8426, 0.1008, 0.6912], ["O", 0.9398, 0.9202, 0.881], ["P", 0.0044, 0.7395, 0.8023], ["O", 0.8643, 0.5041, 0.6665], ["Mg", 0.6699, 0.811, 0.7325], ["O", 0.1834, 0.825, 0.629], ["O", 0.5991, 0.6912, 0.6974], ["O", 0.4476, 0.1663, 0.6997], ["O", 0.3223, 0.1495, 0.6276], ["O", 0.972, 0.2858, 0.7451], ["O", 0.3455, 0.8676, 0.6858], ["O", 0.7569, 0.6612, 0.8636], ["O", 0.3974, 0.4907, 0.8932], ["O", 0.5037, 0.529, 0.9626], ["Mg", 0.6592, 0.5974, 0.8229], ["O", 0.8198, 0.6413, 0.6269], ["P", 0.9222, 0.9259, 0.7741], ["P", 0.9359, 0.3547, 0.8834], ["O", 0.3297, 0.6308, 0.6255], ["O", 0.3998, 0.9037, 0.7846], ["O", 0.479, 0.7733, 0.9277]]}, "definitions": "The barrier for holes is the channel's valence edge less the insulator's, and that for electrons is the insulator's conduction edge less the channel's. By our own rule, the glass's valence edge passes over one filled level for every 20 anions, which in oxides usually puts it 0.2 to 0.7 eV under the highest, and with nitrogen can put it further. Its conduction edge passes over up to as many empty levels that are spread over fewer than ten atoms.", "run_times": ["r²SCAN and HSE06 on the channel's crystal (8 atoms): 8 s on 16 vCPUs (Intel Xeon).", "melt, quench and vibrations of the glass with PET-MAD, 6 runs (116 atoms): 1,755 to 2,218 s each on 4 vCPUs (AMD EPYC).", "r²SCAN relaxation of the glass in the DFT code, 6 runs (116 atoms): 198 to 965 s each on 16 vCPUs (AMD EPYC, Intel Xeon).", "levels of the glass in the DFT code, once with HSE06 and twice with dielectric-dependent PBE0, 6 runs (116 atoms): 274 to 875 s each on 16 vCPUs (AMD EPYC, Intel Xeon).", "melt and quench of the insulator on the channel with PET-MAD, 10 runs (287 atoms): 833 to 3,033 s each on 16 vCPUs (AMD EPYC, Intel Xeon).", "r²SCAN relaxation of the stack in the DFT code, 10 runs (383 atoms): 229 to 535 s each on 16 vCPUs (AMD EPYC, Intel Xeon)."]}